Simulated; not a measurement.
{"formula": "Cu2InAlS4", "space_group": "I-42m", "property": "point defect", "of": {"defect": "Sn on In's site"}, "method": {"name": "DD-RSH-CAM supercell at one k-point, with the atoms held where r²SCAN left them after a search in PBEsol, and corrected for its size", "program": "VASP 6.6.1, with our DFT code for the band gap and the permittivities, and pydefect 0.10.1 for the correction", "known_error": "Seventeen donors' levels were 0.19 eV from measured ones on average, but the six deeper than 0.1 eV were 0.4 off and the worst 1.7."}, "notes": ["Charges from +1 to −1 were calculated, in a supercell of 48 atoms whose images lie 10.1 Å apart. There, at one mean-value k-point, away from Γ, VASP relaxed eight defect structures with PBEsol, and then, with r²SCAN, the best at each charge that the defect held. A relaxation stops, often at its first step in the second functional, once it is predicted to gain under 4 meV more in the first or 8 meV in the second, and that gain is counted. One that runs out of steps may have up to 50 meV left. The size correction (after Kumagai and Oba) uses a static permittivity of 8.7 to 9.8 by axis.", "Only the nearest neighbours are listed, so longer bonds may be left out.", "The remaining notes are on the crystal's structure and ground state.", "r²SCAN puts Cu's and Ag's filled d levels too high, so such a compound's gap is typically 0.6 to 1.1 eV too narrow, and can close."], "values": {"host_band_gap_eV": 2.41, "stable_charges": [1, 0, -1], "transition_levels": [{"charges": "+1/0", "above_valence_band_eV": 1.64, "below_conduction_band_eV": 0.77}, {"charges": "0/-1", "above_valence_band_eV": 1.89, "below_conduction_band_eV": 0.52}]}, "structure": {"cell": {"a": 5.416, "c": 10.739}, "sites": [["Cu", "4d", 0, 0.5, 0.25], ["In", "2a", 0, 0, 0], ["Al", "2b", 0, 0, 0.5], ["S", "8i", 0.2325, 0.2325, 0.3689]], "relaxed_in": "r²SCAN", "starting_structure": "a calculated one from the Alexandria database"}, "ground_state": {"method": "r²SCAN", "program": "our DFT code", "energy_above_hull_meV_per_atom": 4, "magnetic_order": "none"}, "notes_on_the_results": {"notes": ["VASP then ran DD-RSH-CAM on three of the defect's structures and on the perfect cell, with the atoms held. Those are the states that were stable in r²SCAN or might become so, and the hybrid hasn't tested any other charge. The valence-band top is the perfect cell's highest level, moved by r²SCAN's step from its k-point to the true top, and the gap of 2.4 eV is DD-RSH-CAM's by our DFT code. DD-RSH-CAM's share of exact exchange falls from 100% at short range to 15% at long range, which is the inverse of the crystal's electronic permittivity, and is half way between at 0.4 Å. In our tests DD-RSH-CAM gives Cu₂O its measured gap, but makes those of CuCl, CuBr and CuI 0.5 to 0.8 eV too wide.", "As the Fermi level rises through the gap, the defect's charge goes from +1 to 0, then −1. (+1/0) lies 1.64 eV above the valence-band top and 0.77 eV below the conduction-band bottom. (0/−1) lies 1.89 eV above the valence-band top and 0.52 eV below the conduction-band bottom.", "Counting from the valence-band top, the study from r²SCAN's energies, in HSE06's gap of 1.8 eV, has (+1/0) at 1.07 eV; (0/−1) at 1.45 eV. That puts (+1/0) 0.69 eV and (0/−1) 0.31 eV below HSE06's conduction-band bottom.", "At a charge of +1, it has 4 S at 2.46 Å, where In had 4 S at 2.49 Å. At a charge of 0, with one unpaired electron and 89% of the atoms' spin on one Sn and four S, it has 4 S at 2.61 Å, where In had 4 S at 2.49 Å. At a charge of −1, it has 4 S at 2.74 Å, where In had 4 S at 2.49 Å."]}, "run_times": {"this_property": ["Our DFT code, r²SCAN DFPT permittivity and Born charges with their ground state (8 atoms, 147 k-points, 9×9×9 k-mesh for the density and further k-points of its own for the field's response): 41 s on 16 vCPUs (AMD EPYC).", "Our DFT code, RPA@r²SCAN dielectric matrix at one q-point with its ground state (8 atoms, 4 k-points, 657 empty bands, 150 eV screening cutoff): 11 s on 16 vCPUs (AMD EPYC).", "Our DFT code, DD-RSH-CAM single point (8 atoms, 5×5×5 k-mesh): 43 s on 16 vCPUs (AMD EPYC).", "Our DFT code, DD-RSH-CAM's screened stand-in single point with band energies (8 atoms, 5×5×5 k-mesh, bands at 1 k-point): 54 s on 16 vCPUs (AMD EPYC).", "Our DFT code, r²SCAN single point (8 atoms, 75 k-points): 8 s on 4 vCPUs (AMD EPYC).", "Our DFT code, HSE06 single point with band energies (8 atoms, 5×5×5 k-mesh, bands at 1 k-point): 44 s on 16 vCPUs (AMD EPYC).", "Our DFT code, r²SCAN single point with band energies (8 atoms, 147 k-points, bands at 4 k-points): 9 s on 4 vCPUs (AMD EPYC).", "Our DFT code, r²SCAN DFPT Γ-point phonons, permittivity and Born charges with their ground state (8 atoms, 147 k-points, 9×9×9 k-mesh for the density and further k-points of its own for the field's response): 49 s on 16 vCPUs (AMD EPYC).", "pydefect, finite-size charge corrections, 16 runs: 2 to 3 s each on 4 vCPUs, summing to 35 s.", "Its runs, timed or not, include those on the perfect crystal, and the semilocal search for the defect's structures."]}}